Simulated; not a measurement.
{"title": "Diffusion of Fe through Ni₂Al₃, by Ni vacancies", "series": ["Fe in intermetallic compounds, on a host atom's site", "Guests in Ni₂Al₃, on the Ni site"], "method": "Plane-wave PAW DFT in our DFT code, in a neutral periodic cell of the ideal crystal, of fixed size, at 0 K, with no zero-point energy or spin–orbit coupling. The learned potential PET-MAD-S 1.6 proposed starting structures, and gives none of the values. r²SCAN relaxed them with quicker settings: a 2×2×2 k-mesh, a smearing of 0.2 eV, coarser grids, larger cores for a host's late metals, and plane waves that fade out around 390 eV. r²SCAN's energies are single points at those structures, on a 6×6×6 mesh (interpolated from a coarser one) with that cutoff at 510 eV and a search for lower electronic and magnetic states, and are extrapolated from a smearing of 0.1 eV to none. PBEsol, RPBE and optB86b-vdW gave single points on the coarse mesh, with spin only where r²SCAN has moments and with those structures stretched to each one's own lattice, and take r²SCAN's correction for the mesh.", "search": "The potential found 32 forms and tried 93 paths between them. r²SCAN then made 15 relaxations, screened the saddles that could matter by single points, and made 9 climbing-image elastic bands, from bent starts. No saddle's vibrations were calculated. The search allows one vacancy, within 5.8 Å of the guest, and at most one host atom on a wrong site, so it leaves out clusters of vacancies. This is diffusion through the perfect lattice, while in a real film grain boundaries are often much faster.", "definitions": "The migration barrier is the highest saddle of the lowest path found on which the guest can travel without end, over the defect's lowest form. The pair has to travel as a whole, so the vacancy must also get round the guest, or leave it and come back. A binding energy is positive where the two attract. The activation energies are the highest saddle over the lone guest on its site, with and without the cost of making the vacancy, and hold at low temperature while few guests are paired. But where a vacancy costs less than the binding energy, most guests on these sites are paired in equilibrium, so the one with equilibrium vacancies counts from the pair, and equals the migration barrier. Clusters aren't allowed for. A guest that prefers another sort of site has to pay that difference too. A removed host atom goes to a reservoir at either of two limits. Each is where the host meets that pure element (face-centred cubic Ni; face-centred cubic Al) or, if that comes first, where the other element's vacancies cost nothing. Each method has its own limits, which are named as in r²SCAN. These are outer bounds, which ignore antisites, the host's other compounds and any that the guest would form. A relaxation volume is by how much the defect would swell the crystal at a fixed shape (which the bulk modulus also assumes), and directions are on the conventional cell's three axes.", "known_errors": "Against measurements, the main method's activation energies with equilibrium vacancies, taken at a pure element's chemical potential or midway between the two and not at these records' narrower limits, were 51% off on average (2.25 eV, and at worst 101% too high, for Mo in MoSi₂) for 10 cases in TiC, ZrC, NbC, NiAl, MoSi₂, TiSi₂, CoSi₂ and TiN, and 9 were too high. That misses our mark for the values. The other functionals erred alike. The cell's size and the search's limits explain a part. The rest, which wasn't tested, is probably that real samples are off stoichiometry, and diffuse by clusters of defects or along boundaries. So diffusion in a real film may be many decades faster. The barrier wasn't checked apart from the other terms. In tests, a final mesh 1.6 times as dense moved 9 barriers by 0.01 eV on average (0.4% of their size, and 0.03 eV at most), and 21 vacancies' formation energies by 0.03 eV on average (1.4% of their size, and 0.13 eV at most). Cells of twice the size moved 14 barriers by 0.09 eV on average (3.0% of their size, and 0.39 eV at most), and 12 vacancies' formation energies by 0.07 eV on average (2.3% of their size, and 0.29 eV at most). VASP in our DFT code's place moved 7 barriers by 0.01 eV on average (0.3% of their size, and 0.02 eV at most), and 4 vacancies' formation energies by 0.01 eV on average (0.3% of their size, and 0.02 eV at most). The search can miss a lower path or form. Of 53 routes that a test searched again, twice as hard and with other potentials, 4 ended with a saddle or a resting form over 0.1 eV lower, and 2 with one that much higher, by up to 23% of the barrier. Binding energies are less sure in proportion. The denser mesh moved 7 of them by 0.03 eV on average (9% of their size, and 0.06 eV at most), and the larger cells moved 10 by 0.04 eV (10%, and 0.14 eV at most).", "doubts": ["Some of these results are doubtful; see the notes after them."], "host": {"name": "Ni₂Al₃", "structure": "Ni₂Al₃ type", "space_group": "P-3m1 (164)", "r²SCAN lattice constants, Å": [4.005, 4.005, 4.869], "r²SCAN bulk modulus, GPa": 145, "supercell": "90 sites, at least 11.96 Å from their images", "formation energy, eV per atom": {"r²SCAN": -0.64, "PBEsol": -0.62, "RPBE": -0.6, "optB86b-vdW": -0.62}, "r²SCAN mean Bader charges, e": {"Ni": -2.75, "Al": 1.83}, "r²SCAN chemical potentials, in eV from the pure elements'": {"Ni-rich": {"Ni": 0.0, "Al": -1.06}, "Al-rich": {"Ni": -1.6, "Al": 0.0}}}, "values": {"migration barrier, eV": {"r²SCAN": 2.49, "PBEsol": 2.83, "RPBE": 2.43, "optB86b-vdW": 2.71}, "vacancy's formation energy, eV": {"against pure Ni": {"r²SCAN": 2.1, "PBEsol": 2.05, "RPBE": 1.93, "optB86b-vdW": 1.96}, "Ni-rich": {"r²SCAN": 2.1, "PBEsol": 2.05, "RPBE": 1.93, "optB86b-vdW": 1.96}, "Al-rich": {"r²SCAN": 0.5, "PBEsol": 0.5, "RPBE": 0.44, "optB86b-vdW": 0.42}}, "activation energy with equilibrium vacancies, eV": {"Ni-rich": {"r²SCAN": 4.46, "PBEsol": 4.76, "RPBE": 4.25, "optB86b-vdW": 4.57}, "Al-rich": {"r²SCAN": 2.86, "PBEsol": 3.21, "RPBE": 2.77, "optB86b-vdW": 3.02}}, "binding energy of the lowest pair, eV": {"r²SCAN": 0.13, "PBEsol": 0.11, "RPBE": 0.11, "optB86b-vdW": 0.11}, "activation energy at a fixed concentration of vacancies, eV": {"r²SCAN": 2.36, "PBEsol": 2.71, "RPBE": 2.33, "optB86b-vdW": 2.61}, "r²SCAN binding energy of a pair 5.77 Å apart, partly with the quicker settings, eV": 0.02, "the path's highest hop that moves the guest": {"in which": "the guest moves 2.89 Å", "its top over the lowest pair, eV": {"r²SCAN": 2.42, "PBEsol": 2.83, "RPBE": 2.43, "optB86b-vdW": 2.71}}, "directions": "That barrier is for travel within the (0 0 1) plane or any equivalent. A vacancy that goes further than 5.8 Å from the guest wasn't tried, and might open more directions at that barrier.", "migration barrier in all three dimensions (an upper bound), eV": {"r²SCAN": 2.69, "PBEsol": 2.83, "RPBE": 2.45, "optB86b-vdW": 2.71}, "agreement": "r²SCAN, PBEsol, RPBE and optB86b-vdW put the migration barrier from 2.43 to 2.83 eV, a spread of 16% of r²SCAN's value."}, "rates": {"about": "Each is log₁₀ of a rate in s⁻¹, as ν exp(−E/kT) with that functional's energy. ν is 4.8 THz, the frequency in a sine-shaped well of the limiting hop's r²SCAN height, length and mass. That leaves out the entropy and the number of equivalent hops, which can add two or more decades, and an error of 0.1 eV is 0.75 decades at 400 °C.", "one pair's passages over the highest saddle": {"100 °C": {"r²SCAN": -20.9, "PBEsol": -25.5, "RPBE": -20.2, "optB86b-vdW": -24.0}, "400 °C": {"r²SCAN": -5.9, "PBEsol": -8.5, "RPBE": -5.5, "optB86b-vdW": -7.6}, "800 °C": {"r²SCAN": 1.0, "PBEsol": -0.6, "RPBE": 1.3, "optB86b-vdW": -0.1}}}, "the lowest form, in r²SCAN": {"form": "The guest is on a site of Ni, 0.05 Å from its centre. Empty site: Ni (4.1 Å from the guest).", "guest's nearest atoms' distances, Å": {"Al": [2.41, 2.43, 2.43, 2.44, 2.46, 2.48, 2.52, 2.52], "Ni": [2.75, 2.76, 2.76]}, "guest's Bader charge, e": -2.99, "guest's Bader volume, Å³": 25.5, "guest's moment, μB": 1.51, "relaxation volume, Å³": 0.2, "guest's moment in the other methods, μB": {"PBEsol": 0.0, "RPBE": 0.58, "optB86b-vdW": 0.0}, "atoms around the guest (x y z from it, Å)": "Al -0.08 0.04 2.40; Al 1.99 1.17 -0.77; Al -0.02 -2.31 -0.77; Al -2.02 1.16 -0.75; Al -0.02 0.01 -2.46; Al 1.99 -1.15 0.93; Al -2.02 -1.15 0.96; Al -0.02 2.33 0.96; Ni 2.00 -1.16 -1.49; Ni -0.02 2.33 -1.48; Ni -2.03 -1.15 -1.48"}, "the highest saddle, in r²SCAN": {"on a hop in which": "an atom of Ni moves 2.92 Å", "that atom's nearest atoms' distances, Å": {"Al": [2.25, 2.29, 2.31, 2.33], "Ni": [2.84, 2.84, 2.88, 2.91]}, "guest's nearest atoms' distances, Å": {"Al": [2.4, 2.43, 2.44, 2.45, 2.45, 2.47, 2.51, 2.58], "Ni": [2.72, 2.74, 2.79]}, "guest's moment, μB": 1.52, "relaxation volume, Å³": 3.3, "guest's moment in the other methods, μB": {"PBEsol": 0.0, "RPBE": 0.84, "optB86b-vdW": 0.0}, "atoms around the guest (x y z from it, Å)": "Al -0.31 0.02 2.38; Al 2.01 1.13 -0.80; Al -0.06 -2.32 -0.73; Al -2.04 1.14 -0.72; Al -0.05 -0.01 -2.45; Al 1.93 -1.22 0.93; Al -0.03 2.31 0.96; Al -2.08 -1.20 0.94; Ni 1.95 -1.18 -1.48; Ni -0.04 2.31 -1.47; Ni -2.06 -1.16 -1.47; Ni 1.96 0.17 2.80"}, "path": {"about": "Energies here are r²SCAN's with the quicker settings, over form A, which is the lowest with the final ones. These hops can be repeated without end, and each round advances the guest by 2.0 Å along [1 0 0] on average.", "forms": {"A": {"energy, eV": 0.0, "form": "The guest is on a site of Ni, 0.05 Å from its centre. Empty site: Ni (4.1 Å from the guest)."}, "B": {"energy, eV": 0.28, "form": "The guest lies off the sites, 2.42 Å from the nearest. Empty sites: Ni (2.9 Å from the guest), Ni (2.9 Å from the guest)."}, "C": {"energy, eV": 0.62, "form": "The guest is on a site of Ni, 0.09 Å from its centre. Empty or shared sites: Ni (3.9 Å from the guest), Ni (4.1 Å from the guest). An atom of Ni (2.8 Å from the guest) lies off the sites, 2.45 Å from an atom of Al."}, "D": {"energy, eV": 0.05, "form": "The guest is on a site of Ni, 0.03 Å from its centre. Empty site: Ni (4.0 Å from the guest)."}, "E": {"energy, eV": 0.37, "form": "The guest lies off the sites, 2.38 Å from the nearest. Empty sites: Ni (2.9 Å from the guest), Ni (2.9 Å from the guest)."}}, "hops": [{"from": "A", "to": "B", "in which": "the guest moves 2.86 Å", "top, eV": 2.03}, {"from": "B", "to": "A", "in which": "the guest moves 2.86 Å", "top, eV": 2.03}, {"from": "A", "to": "C", "in which": "an atom of Ni moves 2.9 Å", "top, eV": 2.39}, {"from": "C", "to": "D", "in which": "an atom of Ni moves 2.92 Å", "top, eV": 2.47}, {"from": "D", "to": "E", "in which": "the guest moves 2.89 Å", "top, eV": 2.41}, {"from": "E", "to": "D", "in which": "the guest moves 2.89 Å", "top, eV": 2.41}, {"from": "D", "to": "C", "in which": "an atom of Ni moves 2.92 Å", "top, eV": 2.47}, {"from": "C", "to": "A", "in which": "an atom of Ni moves 2.9 Å", "top, eV": 2.39}]}, "notes_on_the_results": {"doubts": ["With the highest saddle the whole cell distorts (its far half by 0.11 Å), so that energy may depend much on the cell's size."]}, "run_times": ["r²SCAN relaxation of the perfect supercell, in our DFT code (90 atoms): 26 s on 16 vCPUs (AMD EPYC).", "r²SCAN single points at the full cutoff, on the fine mesh with a search for lower electronic states, and on the coarse mesh, in our DFT code, 9 runs (89 to 90 atoms): 24 to 48 s each on one H100.", "single points in PBEsol, RPBE, optB86b-vdW, in our DFT code, 4 runs (89 to 90 atoms): 9 to 132 s each on one H100.", "relaxations of a reference crystal or molecule in each functional, in our DFT code, 8 runs (1 to 5 atoms): 6 to 34 s each on 8 vCPUs (AMD EPYC, Intel Xeon).", "a search for forms and paths with the learned potential PET-MAD-S 1.6, which only proposes structures (89 atoms): 1,196 s on 8 vCPUs (AMD EPYC).", "a stretch of the search for the lowest path, which is many r²SCAN relaxations and elastic bands, in our DFT code (89 atoms): 234 s on one H100.", "a search for single sites' forms with the learned potential PET-MAD-S 1.6, which only proposes structures, 2 runs (89 to 90 atoms): 48 to 301 s each on 4 vCPUs (AMD EPYC, Intel Xeon).", "r²SCAN relaxations of one site, in our DFT code, 2 runs (89 to 90 atoms): 50 to 146 s each on 8 vCPUs (AMD EPYC, AMD EPYC 9755)."]}